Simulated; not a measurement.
{"film": "amorphous Ga–Zn oxide (Ga:Zn = 1:5)", "defect": "an oxygen vacancy", "method": "Plane-wave PAW DFT in VASP 6.6.1, with the potentials In_d, Ga_d_GW, Zn, O and H, at 450 eV, in a periodic amorphous cell of about 72 metal atoms, made self-consistent at the one k-point (¼, ¼, ¼). Each run begins with a rough one in PBEsol, which in a charged cell gives a BRMIX warning, as it starts from neutral atoms. Every run is a single point at a structure that r²SCAN relaxed in our DFT code, in a cell that a learned potential had quenched. A defect's structure is a minimum from a search about one site. It needn't be the lowest there, nor its charge the stable one. The cell has one defect for about 100 O, and a uniform background cancels any charge. Its O are matched to the perfect film's by the least movement, which also names any vacant site, and a distance from the defect is from the nearest of that site and its H. r²SCAN and LAK are meta-GGAs, and HSE06 is a screened hybrid. A quadrupole coupling, as NMR sees it, is C_Q = eQV_zz/h, where V_zz is the largest principal value in size of the electric field gradient at the nucleus, with the atoms at rest and no spin. η is that tensor's asymmetry, from 0 to 1, and near 1 the sign of C_Q means little. Q is 2.85783 for ²H, −25.58 for ¹⁷O, 772 for ¹¹⁵In, 107 for ⁷¹Ga and 122 for ⁶⁷Zn, in mb (Pyykkö, Mol. Phys. 116, 1328, 2018), the last good to 8%. The cores are frozen, so their polarisation is left out. The atoms described are any H, any hydroxyl's O, the nearest metal to any H on metal and, where electrons are trapped, the nearby metal or pair of metals whose spheres gain most s electrons in r²SCAN. Beside an H, those must also match the metals that hold the electrons in our DFT code. If that leaves no O or no metal, the most changed one is added, which is that within 4 Å whose 1s level the defect moves most, up or down. In, Ga and Zn count as bonded to O within 2.65, 2.35 and 2.5 Å, and to H within 2.45, 2.2 and 2.25, and H to O within 1.3.", "film's_making": "The film is modelled by 7 cubic, periodic and stoichiometric cells of 150 atoms, with no surface and no hydrogen of their own. A learned potential cooled each from a melt, at 30 K/ps from 1,900 to 700 K, at no pressure. Most compositions were cooled more slowly, but those like this one then tend to crystallise. 1 more of this film's cells was dropped for beginning to crystallise. r²SCAN relaxed the cells to zero pressure, though a cube keeps a shear stress of about 1 GPa, and aged them: it put a vacancy (neutral, and +2) or a proton at each O, or a hydride beside each metal atom, relaxed, undid that and relaxed again, and kept any form that was over 0.04 eV lower with no O–O or metal–metal bond. A wider search can still find lower ones. A sputtered or ALD film isn't made so, and its structure may differ.", "known_errors": "Against PySCF's r²SCAN with all electrons in 11 small molecules, the gradients at In, Ga and Zn were on average 10 to 12% too small with the usual potentials, and 2 to 4% with semicore ones, which free the next s and p shells. With either they were about 4% too small at O, and 3% too large at H. In four cells of amorphous InGaZnO₄, semicore potentials raised In's by 10%, Ga's by 9% and Zn's by 4%. No value here is corrected for that. In five defects' cells with the usual potentials, a cutoff of 600 eV or four k-points moved an element's in r²SCAN by under 1% on average. No larger cell was tried, and no second code has repeated a film.", "lab_check": "Against seven measured couplings of Zn, Ga and O in crystalline oxides and hydroxides, r²SCAN's median miss was 20%, which misses our bar of 15%, LAK's 20% and HSE06's 18%. r²SCAN's were 20 to 26% too small at three Ga, 43% at the one Zn, and up to 17% too large at three O. With semicore potentials, which we tried afterwards, its median miss was 18%. We found none at In or H, or in a film.", "series": "Quadrupole couplings: oxygen vacancies in amorphous Ga–Zn oxide (Ga:Zn = 1:5)", "cell": {"name": "cell 6, site 113", "atoms_with_no_defect": "Ga12 Zn60 O78", "side_Å": 12.24, "film's_density_g/cm³": 5.27}, "charge": "0", "metals_about_the_vacant_site_in_the_perfect_film": "GaZn3", "atoms_within_4_Å_of_the_defect_or_described_below,_by_their_numbers_in_this_cell,_xyz_in_Å": "the vacant site: 0.00 0.00 0.00; Ga 0: -0.28 1.52 -0.02; Zn 52: 0.81 -0.17 1.35; O 110: 0.77 -2.12 0.84; O 79: -2.12 1.17 0.08; O 137: 0.16 1.89 -1.81; Zn 53: -2.62 -0.52 -0.56; Zn 58: 1.63 -2.13 -0.87; O 94: -0.33 0.04 3.07; Zn 35: 1.30 0.69 -2.75; O 97: 2.42 -0.66 -1.88; Zn 64: -0.98 -2.60 1.48; O 74: -2.62 -1.46 1.22; O 93: 2.77 -0.65 1.57; Zn 27: 3.33 0.06 -0.18; O 102: -2.16 -1.88 -1.80; O 115: -0.06 3.36 0.57; Zn 45: -2.31 -0.16 2.67; Zn 33: 1.81 2.95 1.21; O 117: 0.19 -3.20 -1.92; Ga 11: -0.82 -2.06 -3.08; O 119: -0.01 -0.55 -3.83; O 108: 3.44 1.88 0.61; O 123: 1.78 2.03 2.93", "about_this_form": ["In r²SCAN this form's highest filled level lies 0.3 to 0.7 eV under the conduction edge. "], "nuclei": [{"nucleus": "¹⁷O of atom 79", "is": "the most changed O within 4 Å", "neighbours_(and_how_many_O_each_metal_has)": "Zn at 1.87 Å (4 O), Ga at 1.87 Å (3 O), Zn at 1.91 Å (4 O)", "from_the_defect_Å": 2.42, "in_the_perfect_film": "Ga at 1.87 Å (4 O), Zn at 1.96 Å (4 O), Zn at 1.99 Å (4 O), Ga at 2.21 Å (5 O)", "moved_from_there_Å": 0.68, "in_the_perfect_film_in_r²SCAN": {"C_Q_MHz": -1.91, "η": 0.19}, "C_Q_MHz": {"r²SCAN": 4.39, "LAK": 4.16, "HSE06": 4.54}, "η": {"r²SCAN": 0.42, "LAK": 0.41, "HSE06": 0.42}}, {"nucleus": "⁷¹Ga of atom 0", "is": "a metal with a share of the trapped electrons", "neighbours": "O at 1.87, 1.88 and 1.94 Å; nearest metal Zn at 2.44 Å", "from_the_defect_Å": 1.55, "in_the_perfect_film": "O at 1.81, 1.86, 1.86 and 1.87 Å; nearest metal Zn at 2.73 Å", "moved_from_there_Å": 0.56, "s_electrons_gained_in_r²SCAN": 0.1, "in_the_perfect_film_in_r²SCAN": {"C_Q_MHz": 12.9, "η": 0.69}, "C_Q_MHz": {"r²SCAN": -16.8, "LAK": -18.4, "HSE06": -18.3}, "η": {"r²SCAN": 0.81, "LAK": 0.75, "HSE06": 0.77}}, {"nucleus": "⁶⁷Zn of atom 52", "is": "a metal with a share of the trapped electrons", "neighbours": "O at 2.02, 2.02 and 2.07 Å; nearest metal Ga at 2.44 Å", "from_the_defect_Å": 1.59, "in_the_perfect_film": "O at 1.94, 1.94, 2.01 and 2.05 Å; nearest metal Zn at 2.84 Å", "moved_from_there_Å": 0.49, "s_electrons_gained_in_r²SCAN": 0.07, "in_the_perfect_film_in_r²SCAN": {"C_Q_MHz": 21.5, "η": 0.9}, "C_Q_MHz": {"r²SCAN": -17.2, "LAK": -18.1, "HSE06": -18.7}, "η": {"r²SCAN": 0.37, "LAK": 0.39, "HSE06": 0.37}}], "other_atoms_within_4_Å": {"columns": "the atom (and its neighbours), its distance from the defect in Å, C_Q in MHz in the perfect film in r²SCAN, the same here in r²SCAN, LAK and HSE06, and η here in r²SCAN", "rows": ["O 110 (Zn4) 2.41 3.09 -3.19 -3.07 -3.30 0.75", "O 137 (GaZn2) 2.62 4.29 4.49 4.19 4.64 0.34", "Zn 53 (4 O) 2.72 19.7 36.7 37.3 37.3 0.83", "Zn 58 (4 O) 2.82 29.8 -27.5 -28.0 -28.5 0.75", "O 94 (GaZn3) 3.09 2.43 -2.48 -2.40 -2.60 0.84", "Zn 35 (4 O) 3.12 19.0 18.8 19.1 19.2 0.83", "O 97 (Zn4) 3.14 -2.00 -1.54 -1.47 -1.60 0.75", "Zn 64 (4 O) 3.15 11.0 -7.6 -7.8 -7.9 0.54", "O 74 (Zn4) 3.23 -0.97 -1.76 -1.73 -1.77 0.33", "O 93 (Zn4) 3.25 -1.53 1.02 0.99 1.07 0.50", "Zn 27 (4 O) 3.34 -18.4 -17.2 -17.5 -17.8 0.72", "O 102 (GaZn3) 3.38 -3.14 4.16 3.95 4.31 0.92", "O 115 (GaZn3) 3.41 -1.58 1.71 1.65 1.72 0.34", "Zn 45 (4 O) 3.53 20.3 20.8 21.4 21.4 0.37", "Zn 33 (4 O) 3.66 18.0 17.4 17.7 17.6 0.52", "O 117 (Ga2Zn2) 3.74 3.74 4.17 4.07 4.24 0.39", "Ga 11 (4 O) 3.80 18.4 16.8 16.8 17.5 0.15", "O 119 (GaZn3) 3.87 -2.83 2.82 2.72 2.91 0.88", "O 108 (Zn4) 3.96 2.52 2.48 2.37 2.49 0.64", "O 123 (GaZn3) 3.99 2.18 2.64 2.57 2.69 0.45"]}, "run_times": ["r²SCAN ground state, with core levels and field gradients, in VASP, 2 runs (149 to 150 atoms): 303 to 452 s each on 16 vCPUs (AMD EPYC, Intel Xeon).", "LAK ground state, with core levels and field gradients, in VASP (149 atoms): 545 s on 16 vCPUs (AMD EPYC).", "HSE06 ground state, with core levels and field gradients, in VASP (149 atoms): 2,421 s on 16 vCPUs (Intel Xeon)."]}